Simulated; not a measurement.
{"formula": "SrBiO3", "space_group": "R-3", "property": "band gap", "method": {"name": "HSE06, without phonons or spin–orbit coupling, but for the values that name the coupling", "program": "dft", "known_error": "In our tests HSE06 closed several narrow gaps, of up to 0.3 eV, and an optical one of 0.75 eV. A zero can also be false where the real crystal has a lower symmetry."}, "notes": ["The calculation keeps the crystal's symmetry, so it could miss a gap that needs orbitals or charges to order, or atoms to pair."], "caution": "The crystal's structure or ground state is in some doubt; see the notes after the results.", "structure": {"cell": {"a": 6.039, "c": 15.796}, "sites": [["Sr", "6c", 0, 0, 0.1332], ["Bi", "6c", 0, 0, 0.35], ["O", "18f", 0.0301, 0.3002, 0.2584]], "relaxed_in": "r²SCAN", "starting_structure": "a calculated one from the Open Quantum Materials Database"}, "values": {"band_gap_eV": 0.0, "band_gap_with_spin_orbit_eV": 0.0}, "ground_state": {"method": "r²SCAN", "program": "dft", "energy_above_hull_meV_per_atom": 93, "band_gap_eV": 0.0, "band_gap_with_spin_orbit_eV": 0.0, "magnetic_order": "none"}, "notes_on_the_results": {"notes": ["The bands touch, cross or nearly do, so any gap is under 0.05 eV.", "The band edges aren't followed once the gap has closed, so how far the bands overlap or have crossed is unknown.", "When HSE06 is made self-consistent with spin–orbit coupling, any gap is still under 0.05 eV.", "The remaining notes are on the crystal's structure and ground state.", "The crystal lies 93 meV per atom above another structure of this formula, a measured one (COD 1008815) in space group P2_1/c.", "The ground state's bands, in r²SCAN, touch or overlap only slightly, and that functional can close a real gap."]}, "run_times": {"this_property": ["HSE06 single point with band energies (10 atoms, 98 k-points, bands at 5 k-points): 21 s on 16 vCPUs (AMD EPYC).", "HSE06+SOC single point with band energies (10 atoms, 98 k-points, bands at 2 k-points): 2.9 min on 16 vCPUs (AMD EPYC).", "Together these used 53 vCPU-minutes."]}}